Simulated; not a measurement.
{"formula": "Cs4KH3F2", "space_group": "Immm", "property": "spin–orbit splittings at the band edges", "method": {"name": "r²SCAN with spin–orbit coupling", "program": "dft", "known_error": "In our tests on 11 semiconductors with no atom heavier than tellurium, r²SCAN's split-off energies were typically 5% under the measured ones (in Carrier and Wei, arXiv:cond-mat/0403409), while its gaps are usually too narrow, and its spin splittings have had only one test against measurement (Sakano et al., arXiv:1205.3005)."}, "notes": ["The bands, and so the gap, were made self-consistent with spin–orbit coupling, with no atom moved.", "The crystal has an inversion, which with time reversal keeps every level twofold, so no band's spins are split.", "Coordinates of k are in the reciprocal axes of the conventional cell.", "The remaining notes are on the crystal's structure and ground state.", "The gap in r²SCAN+rVV10 is typically 20 to 30% too narrow, by our tests."], "structure": {"cell": {"a": 4.181, "b": 5.964, "c": 21.352}, "sites": [["Cs", "4i", 0, 0, 0.1869], ["Cs", "4i", 0, 0, 0.4007], ["K", "2a", 0, 0, 0], ["H", "2d", 0.5, 0, 0.5], ["H", "4j", 0.5, 0, 0.2935], ["F", "4j", 0.5, 0, 0.0838]], "relaxed_in": "r²SCAN+rVV10", "starting_structure": "a calculated one, made by putting other elements into a structure from the Materials Project or the Crystallography Open Database and relaxing it with the learned potential PET-OMat"}, "values": {"r²SCAN_gap_without_the_coupling_eV": 3.23, "r²SCAN_gap_with_the_coupling_eV": 3.23, "valence_top_at": "zone-boundary point k = (0.5, 0.5, 0.5)", "conduction_bottom_at": "near k = (0, 0.41, 0.07)", "valence_spin_splitting_meV": 0, "valence_spin_splitting_coefficient_α_eV_Å": 0, "conduction_spin_splitting_meV": 0, "conduction_spin_splitting_coefficient_α_eV_Å": 0}, "ground_state": {"method": "r²SCAN+rVV10", "program": "dft", "energy_above_hull_meV_per_atom": 31, "magnetic_order": "none"}, "notes_on_the_results": {"notes": ["Without the coupling, neither edge is a threefold level that lies clear of the other bands, so no split-off energy is given."]}, "run_times": {"this_property": ["r²SCAN single point, 2 runs (10 atoms): 7 s (40 k-points) and 24 s (200 k-points) on 4 vCPUs (Intel Xeon).", "r²SCAN single point with band energies, 3 runs (10 atoms, 40 k-points): from 9 s (bands at 17 k-points) to 34 s (bands at 62 k-points) on 4 vCPUs (Intel Xeon), summing to 57 s.", "r²SCAN+SOC single point with band energies (10 atoms, 40 k-points, with a search for the band edges over many further k-points): 18 s on 16 vCPUs (Intel Xeon).", "Together these used 11 vCPU-minutes."]}}